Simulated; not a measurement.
{"formula": "Ru", "space_group": "P6_3/mmc", "property": "the elastic constants, and the bulk, shear and Young's moduli", "method": {"name": "small strains, starting from the crystal as relaxed in r²SCAN", "program": "VASP 6.6.1", "run_in": "r²SCAN", "as_run": ["VASP strained the relaxed crystal, in r²SCAN."], "in_general": "The cell is strained slightly along each independent direction, its atoms are relaxed, and the elastic constants are read from the stresses, in the ground state's own method and magnetic order. The moduli are Hill's means for a dense polycrystal at 0 K. They say how a perfect crystal gives at first, and nothing of when it yields or breaks. Our DFT code, VASP or ABINIT gives the forces and stresses, and our own scripts fit the constants to them. Outside our DFT code they also relax the atoms, and they correct VASP's stress for its cutoff."}, "notes": ["VASP strained the relaxed crystal, in r²SCAN."], "structure": {"cell": {"a": 2.704, "c": 4.26}, "sites": [["Ru", "2c", "1/3", "2/3", 0.25]], "relaxed_in": "r²SCAN", "starting_structure": "a measured one from the Crystallography Open Database"}, "values": {"bulk_modulus_in_GPa": 341, "shear_modulus_in_GPa": 209, "Young's_modulus_in_GPa": 520}, "notes_on_the_results": {"notes": ["Elastic constants in GPa (atoms relaxed under strains of about 2%, x along a and y in the plane of a and b): C₁₁ = 610, C₁₂ = 201, C₁₃ = 188, C₃₃ = 693, C₄₄ = 198.", "A polycrystal, by Hill's mean: bulk modulus 341 GPa, shear modulus 209 GPa, Young's modulus 520 GPa, Poisson's ratio 0.25."]}, "run_times": {"this_calculation": ["The learned potential PET-OMat, finite-difference Hessian to precondition DFT's relaxation, 4 runs (2 atoms): 1 to 11 s each on 4 vCPUs (AMD EPYC), summing to 24 s.", "VASP, r²SCAN relaxation in a fixed cell for the elastic constants, 2 runs (2 atoms, 17,100 k-points, 1 step): 64 s each on 16 vCPUs (Intel Xeon).", "VASP, r²SCAN relaxation in a fixed cell for the elastic constants, 2 runs (2 atoms, 17,100 k-points, 2 steps): 9.3 to 9.5 min each on 32 vCPUs.", "Together these used 11 vCPU-hours."]}}